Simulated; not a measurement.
{"material": "amorphous Ge₁₉Te₄₇Se₃₄", "nominal_atomic_percent": {"Ge": 19.0, "Se": 34.0, "Te": 47.0}, "how_its_cells_were_made": "A learned potential (a NEP) cooled 6 melts of about 100 atoms (starting temperature 1200 K) at 0.7 K/ps, under 0.3 GPa, and another, PET-MAD, annealed them. VASP, in r²SCAN+rVV10 without spin, then relaxed each glass's atoms and volume at 0 K. The melts were cooled under a load, which was chosen to bring six trial glasses near their measured densities. So fast a quench leaves more disorder than a real glass has, and the composition may really crystallise or unmix.", "cell": "Number 3 of 6. One cell's values scatter about the glass's.", "atoms_in_the_cell": {"Ge": 19, "Se": 34, "Te": 47}, "structure": {"method": "A learned potential's quench, last relaxed in r²SCAN+rVV10 by our DFT code.", "cubic_cell_side_angstrom": 14.996, "positions_angstrom": {"Ge": [[12.51, 8.62, 9.28], [9.63, 4.95, 0.38], [12.07, 6.23, 14.02], [6.39, 3.36, 4.42], [9.01, 7.79, 8.05], [1.31, 5.52, 7.53], [7.65, 8.45, 0.29], [0.31, 0.56, 0.48], [7.0, 2.42, 8.05], [11.63, 8.46, 5.73], [3.57, 3.54, 8.37], [9.14, 1.9, 2.59], [6.9, 7.21, 5.07], [9.15, 11.2, 13.53], [7.02, 1.14, 10.22], [14.37, 7.41, 12.33], [14.52, 3.1, 3.24], [10.23, 2.06, 9.57], [13.36, 5.12, 5.38]], "Se": [[14.6, 7.75, 10.03], [11.24, 6.16, 5.28], [1.79, 7.73, 6.87], [9.44, 2.59, 0.32], [5.79, 4.42, 8.56], [13.92, 5.16, 12.98], [8.17, 6.01, 6.79], [6.35, 9.63, 1.92], [2.19, 5.0, 9.69], [0.15, 5.38, 3.8], [6.81, 11.74, 13.55], [9.3, 2.87, 7.56], [11.68, 5.79, 1.32], [13.96, 5.18, 7.65], [7.82, 13.83, 10.3], [14.47, 13.94, 13.85], [10.79, 6.95, 9.4], [12.07, 9.15, 3.53], [12.59, 8.48, 13.47], [11.04, 0.5, 2.95], [9.78, 9.58, 0.21], [7.3, 0.42, 2.78], [8.76, 3.72, 4.08], [10.0, 5.55, 13.11], [2.49, 3.89, 6.28], [5.37, 8.81, 6.11], [13.45, 9.06, 7.11], [5.27, 5.41, 4.71], [3.18, 4.39, 2.23], [5.98, 1.61, 6.06], [12.62, 2.97, 4.69], [12.27, 3.13, 10.12], [8.73, 2.33, 11.37], [9.74, 9.62, 6.68]], "Te": [[3.22, 7.52, 1.99], [6.86, 8.52, 9.41], [3.03, 10.36, 1.38], [0.69, 1.17, 9.55], [9.38, 10.45, 11.04], [6.71, 6.54, 11.41], [4.97, 1.91, 11.63], [3.93, 5.23, 13.24], [11.08, 14.95, 5.45], [2.01, 4.09, 0.03], [5.62, 13.26, 7.77], [7.53, 6.08, 1.36], [6.16, 3.67, 13.56], [0.27, 11.35, 4.63], [12.5, 1.78, 12.25], [6.17, 8.65, 13.15], [1.55, 1.55, 3.68], [0.35, 14.26, 2.74], [3.71, 11.27, 4.37], [0.34, 12.2, 9.96], [8.07, 9.53, 3.82], [14.64, 0.48, 7.19], [12.45, 11.63, 3.95], [5.58, 12.35, 10.46], [12.7, 14.28, 11.06], [2.73, 1.3, 14.66], [4.28, 13.87, 3.48], [10.74, 14.51, 9.13], [12.63, 12.9, 0.37], [0.84, 7.14, 0.8], [3.77, 13.77, 12.13], [3.14, 12.73, 6.74], [2.64, 10.5, 9.82], [5.39, 2.22, 2.3], [4.16, 7.66, 8.02], [0.35, 10.82, 1.87], [7.07, 13.75, 0.27], [10.22, 13.54, 14.1], [12.08, 10.87, 10.6], [14.09, 12.68, 7.59], [13.75, 2.68, 0.76], [3.36, 0.97, 8.83], [8.87, 13.29, 5.64], [4.3, 13.51, 0.74], [9.28, 12.13, 3.18], [2.66, 11.14, 12.52], [1.73, 7.92, 13.24]]}}, "density": {"method": "The volume that VASP's r²SCAN+rVV10 gave after the learned potential's quench.", "known_error": "It was about 4% under the measured density in 32 chalcogenide glasses and films.", "g_per_cm3": 4.95}, "thermal_conductivity": {"method": "Calculated by the harmonic theory of Allen and Feldman, in r²SCAN+rVV10 without spin, by our plane-wave PAW DFT code. That relaxed the cell's atoms again at its volume, to 0.003 eV/Å, and found its force constants by perturbation theory, at 300 eV and Γ. They were interpolated to 4×4×4 wavevectors, with the long-ranged forces of the Born charges. A mode's diffusivity sums its couplings to the others by the heat flux, and we gave that sum's delta function a Gaussian's standard deviation of 0.31 meV, which is four spacings of the lower half of the modes. The modes have Bose–Einstein statistics, and the structure is frozen at every temperature. Anharmonicity, the long free paths of sound waves, any electrons' heat and a film's interfaces are left out.", "known_error": "It usually reads low, and it failed its check on changes. For about 35 chalcogenide glasses and films at room temperature, it gave a median of about 0.75 of the measured value, and 0.6 to 1.15 for eight in ten. Most bulk selenides read about 0.7, as did Ge₂Sb₂Te₅, the best-measured film, while one laboratory's films and two Te-rich glasses mostly read high. It followed the changes among bulk Ge–Ga–Se glasses, but among like tellurides it did worse than assuming none. Other temperatures are unchecked, and many such glasses soften or crystallise below 600 K.", "cautions": ["Some of these results are doubtful; see the notes after them."], "at_300_k_w_per_m_k": 0.133, "along_x_y_and_z_at_300_k_w_per_m_k": [0.149, 0.129, 0.122], "by_temperature_w_per_m_k": {"100 K": 0.124, "150 K": 0.13, "200 K": 0.132, "250 K": 0.133, "300 K": 0.133, "400 K": 0.134, "500 K": 0.134, "600 K": 0.134}, "notes_on_the_results": {"cautions": ["In this cell, some interpolated modes away from Γ are imaginary, and are left out.", "It had an imaginary mode of 2.4 cm⁻¹ at Γ, and was pushed along that and relaxed again."]}}, "dielectric_response": {"method": "Perturbation theory in r²SCAN+rVV10 by our DFT code, on one shifted k-point, with the ions' part from the harmonic modes at Γ. One soft mode can dominate that part in a cell.", "known_error": "These weren't checked against measurements, and defect levels in a quenched cell's gap can inflate them. In 99 chalcogenide cells the electronic constant was a median 6% above that of a method in VASP, and the static one 9%. In this cell, the program warned that the k-points may be too few for this response.", "electronic_dielectric_constant": 13.2, "static_dielectric_constant": 52.3, "mean_born_charges_e": {"Ge": 2.5, "Se": -1.52, "Te": 0.09}}, "run_times": ["r²SCAN+rVV10 relaxation, perturbation theory with a field and Allen–Feldman sums in our DFT code (100 atoms): 6,436 s on 16 vCPUs (AMD EPYC)."]}